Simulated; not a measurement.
{"material": "amorphous La₀.₈Y₀.₂O₁.₂₉N₀.₁₄ on GaN", "family": "amorphous insulators on GaN and silicon carbide", "design": {"channel": "GaN", "host": "La", "guest": "Y", "share": 0.2, "nitrogen": 0.1}, "what": "one periodic stack of amorphous La₀.₈Y₀.₂O₁.₂₉N₀.₁₄ and GaN(0001), with two interfaces", "formula": "Ga120La32Y8H18N126O60", "method": "Quenched from the melt with the learned potential PET-MAD, and partly relaxed in r²SCAN with the channel's inner planes held. The barriers use this stack's line-up, HSE06 edges for the channel, and dielectric-dependent PBE0 edges for the vibrating glass. The channel is two mirrored halves, whose backs are capped with hydrogen and face each other across a gap.", "check_against_measurements": {"summary": "Barriers for holes were compared with 18 photoemission values from three groups, mostly of simple oxides on GaN. A change of insulator within one group's values was 0.63 eV off, against 1.03 eV for predicting no change, but among the metal oxides alone it was hardly better than predicting no change. Barriers for electrons failed the same check (1.6 eV off, no better than no change), and oxynitrides, the interface's own dipole and the other properties are unchecked.", "properties": {"barrier for holes": {"bar": "missed, with an error in a change of 0.63 eV, where 0.5 was allowed and predicting no change gives 1.03", "least_change_taken_as_resolved": "0.65 eV"}}, "failed": {"barrier for electrons": "an error in a change of 1.63 eV, against a bar of 0.50 and 1.60 for predicting no change"}}, "known_limit": "Against 12 measured cases on GaN and SiC, ten of this method's conduction edges were within about 0.8 eV, as often high as low. MgO's was about 3 eV too low, and that of an oxide of Al and Ti 1.5 eV too high. So a change in the barrier for electrons between insulators was no better than predicting none.", "caveats": ["By our own rule, a cell is partly crystallised if its cations' strongest Bragg peak is over half a perfect crystal's. Glassy ones have 0.15 to 0.4 of it, and some lie between.", "The hybrid's gaps of these glasses can miss those of real films by about 2 eV either way. Silica's is 9.9 eV against a measured 8.9 (Afanas'ev and Stesmans, 2000), and MgO's barriers on GaN are 2.3 eV for holes and 0.1 for electrons, against a measured 1.2 and 2.8 (Supardan and colleagues, 2019)."], "against_photoemission": "This very pair wasn't compared. In the check's La₂O₃ on GaN, the barrier for holes is 0.97 eV below one group's measured value. Nitrogen moves the valence edge, and this design may miss by another amount.", "quench_ps": 13.8, "partly_crystallised": false, "strongest_bragg_peak_of_the_cations": 0.369, "barriers_ev": {"electrons": 1.114, "holes": -0.435}, "r2scan_gap_at_one_k_point_ev": 1.24, "largest_force_left_ev_angstrom": 0.182, "structure_from_learned_potential": {"lattice_angstrom": [[9.567, 5.524, 0.0], [-9.567, 5.524, 0.0], [0.0, 0.0, 48.765]], "sites_fractional": [["Ga", 0.0063, 0.4838, 0.5754], ["Ga", 0.1576, 0.827, 0.5785], ["Ga", 0.0096, 0.0133, 0.5774], ["Ga", 0.1523, 0.3437, 0.5738], ["Ga", 0.3304, 0.6699, 0.5732], ["Ga", 0.3408, 0.1737, 0.5782], ["Ga", 0.4924, 0.5015, 0.5758], ["Ga", 0.6745, 0.8334, 0.5775], ["Ga", 0.5056, 0.9956, 0.5772], ["Ga", 0.6735, 0.3309, 0.5753], ["Ga", 0.8302, 0.6585, 0.5768], ["Ga", 0.8317, 0.1635, 0.5649], ["N", 0.1591, 0.6649, 0.562], ["N", 0.3329, 0.998, 0.5657], ["N", 0.1741, 0.1789, 0.5638], ["N", 0.3288, 0.5014, 0.5613], ["N", 0.5073, 0.833, 0.5625], ["N", 0.5066, 0.338, 0.5636], ["N", 0.6658, 0.6638, 0.5631], ["N", 0.837, 0.9982, 0.5623], ["N", 0.663, 0.1624, 0.561], ["N", 0.8413, 0.4979, 0.5633], ["N", 0.9957, 0.8359, 0.5645], ["N", 0.9913, 0.3264, 0.5558], ["Ga", 0.1651, 0.6669, 0.5221], ["Ga", 0.3327, 0.9993, 0.5237], ["Ga", 0.1681, 0.1686, 0.523], ["Ga", 0.3333, 0.5003, 0.5217], ["Ga", 0.5016, 0.8337, 0.5224], ["Ga", 0.5004, 0.334, 0.5228], ["Ga", 0.6665, 0.6661, 0.5227], ["Ga", 0.8338, 0.9965, 0.5212], ["Ga", 0.6636, 0.1662, 0.5207], ["Ga", 0.8351, 0.5001, 0.5227], ["Ga", 0.9997, 0.8333, 0.5234], ["Ga", 0.0011, 0.3348, 0.518], ["N", 0.0, 0.5, 0.509], ["N", 0.1667, 0.8333, 0.509], ["N", 0.0, 0.0, 0.509], ["N", 0.1667, 0.3333, 0.509], ["N", 0.3333, 0.6667, 0.509], ["N", 0.3333, 0.1667, 0.509], ["N", 0.5, 0.5, 0.509], ["N", 0.6667, 0.8333, 0.509], ["N", 0.5, 0.0, 0.509], ["N", 0.6667, 0.3333, 0.509], ["N", 0.8333, 0.6667, 0.509], ["N", 0.8333, 0.1667, 0.509], ["Ga", 0.0, 0.5, 0.4688], ["Ga", 0.1667, 0.8333, 0.4688], ["Ga", 0.0, 0.0, 0.4688], ["Ga", 0.1667, 0.3333, 0.4688], ["Ga", 0.3333, 0.6667, 0.4688], ["Ga", 0.3333, 0.1667, 0.4688], ["Ga", 0.5, 0.5, 0.4688], ["Ga", 0.6667, 0.8333, 0.4688], ["Ga", 0.5, 0.0, 0.4688], ["Ga", 0.6667, 0.3333, 0.4688], ["Ga", 0.8333, 0.6667, 0.4688], ["Ga", 0.8333, 0.1667, 0.4688], ["N", 0.1667, 0.6667, 0.4557], ["N", 0.3333, 1.0, 0.4557], ["N", 0.1667, 0.1667, 0.4557], ["N", 0.3333, 0.5, 0.4557], ["N", 0.5, 0.8333, 0.4557], ["N", 0.5, 0.3333, 0.4557], ["N", 0.6667, 0.6667, 0.4557], ["N", 0.8333, 1.0, 0.4557], ["N", 0.6667, 0.1667, 0.4557], ["N", 0.8333, 0.5, 0.4557], ["N", 0.0, 0.8333, 0.4557], ["N", 1.0, 0.3333, 0.4557], ["Ga", 0.1667, 0.6667, 0.4156], ["Ga", 0.3333, 1.0, 0.4156], ["Ga", 0.1667, 0.1667, 0.4156], ["Ga", 0.3333, 0.5, 0.4156], ["Ga", 0.5, 0.8333, 0.4156], ["Ga", 0.5, 0.3333, 0.4156], ["Ga", 0.6667, 0.6667, 0.4156], ["Ga", 0.8333, 1.0, 0.4156], ["Ga", 0.6667, 0.1667, 0.4156], ["Ga", 0.8333, 0.5, 0.4156], ["Ga", 0.0, 0.8333, 0.4156], ["Ga", 1.0, 0.3333, 0.4156], ["N", 0.0, 0.5, 0.4025], ["N", 0.1667, 0.8333, 0.4025], ["N", 0.0, 0.0, 0.4025], ["N", 0.1667, 0.3333, 0.4025], ["N", 0.3333, 0.6667, 0.4025], ["N", 0.3333, 0.1667, 0.4025], ["N", 0.5, 0.5, 0.4025], ["N", 0.6667, 0.8333, 0.4025], ["N", 0.5, 0.0, 0.4025], ["N", 0.6667, 0.3333, 0.4025], ["N", 0.8333, 0.6667, 0.4025], ["N", 0.8333, 0.1667, 0.4025], ["Ga", 0.0, 0.5, 0.3623], ["Ga", 0.1667, 0.8333, 0.3623], ["Ga", 0.0, 0.0, 0.3623], ["Ga", 0.1667, 0.3333, 0.3623], ["Ga", 0.3333, 0.6667, 0.3623], ["Ga", 0.3333, 0.1667, 0.3623], ["Ga", 0.5, 0.5, 0.3623], ["Ga", 0.6667, 0.8333, 0.3623], ["Ga", 0.5, 0.0, 0.3623], ["Ga", 0.6667, 0.3333, 0.3623], ["Ga", 0.8333, 0.6667, 0.3623], ["Ga", 0.8333, 0.1667, 0.3623], ["N", 0.1667, 0.6667, 0.3492], ["N", 0.3333, 1.0, 0.3492], ["N", 0.1667, 0.1667, 0.3492], ["N", 0.3333, 0.5, 0.3492], ["N", 0.5, 0.8333, 0.3492], ["N", 0.5, 0.3333, 0.3492], ["N", 0.6667, 0.6667, 0.3492], ["N", 0.8333, 1.0, 0.3492], ["N", 0.6667, 0.1667, 0.3492], ["N", 0.8333, 0.5, 0.3492], ["N", 0.0, 0.8333, 0.3492], ["N", 1.0, 0.3333, 0.3492], ["H", 0.3333, 1.0, 0.3283], ["H", 0.1667, 0.1667, 0.3283], ["H", 0.3333, 0.5, 0.3283], ["H", 0.5, 0.8333, 0.3283], ["H", 0.6667, 0.6667, 0.3283], ["H", 0.6667, 0.1667, 0.3283], ["H", 0.8333, 0.5, 0.3283], ["H", 0.0, 0.8333, 0.3283], ["H", 1.0, 0.3333, 0.3283], ["Ga", 0.9977, 0.5028, 0.9996], ["Ga", 0.17, 0.8328, 0.9989], ["Ga", 0.983, 0.9801, 0.9978], ["Ga", 0.1571, 0.3272, 0.0082], ["Ga", 0.3325, 0.6586, 0.9961], ["Ga", 0.3287, 0.1704, 0.0002], ["Ga", 0.4985, 0.494, 0.9964], ["Ga", 0.6639, 0.8285, 0.0076], ["Ga", 0.5172, 0.0006, 0.0011], ["Ga", 0.6646, 0.3333, 0.9974], ["Ga", 0.8414, 0.688, 0.999], ["Ga", 0.8499, 0.1676, 0.0011], ["N", 0.1702, 0.6665, 0.0119], ["N", 0.3421, 0.0029, 0.0105], ["N", 0.1526, 0.1548, 0.0128], ["N", 0.3323, 0.493, 0.0124], ["N", 0.4952, 0.8251, 0.014], ["N", 0.4994, 0.332, 0.0127], ["N", 0.6628, 0.6603, 0.0126], ["N", 0.8307, 0.9944, 0.0146], ["N", 0.68, 0.1729, 0.0125], ["N", 0.8302, 0.5083, 0.0105], ["N", 0.0116, 0.8363, 0.0148], ["N", 0.9992, 0.3411, 0.0159], ["Ga", 0.1673, 0.6667, 0.0523], ["Ga", 0.3339, 0.9998, 0.0523], ["Ga", 0.1649, 0.1629, 0.0538], ["Ga", 0.3358, 0.5019, 0.0532], ["Ga", 0.4974, 0.8321, 0.0542], ["Ga", 0.5007, 0.3337, 0.0526], ["Ga", 0.6662, 0.6632, 0.0537], ["Ga", 0.835, 0.001, 0.0546], ["Ga", 0.6687, 0.1687, 0.0529], ["Ga", 0.8326, 0.501, 0.052], ["Ga", 0.0018, 0.8334, 0.0539], ["Ga", 0.9985, 0.3349, 0.0552], ["N", 0.0, 0.5, 0.0664], ["N", 0.1667, 0.8333, 0.0664], ["N", 0.0, 0.0, 0.0664], ["N", 0.1667, 0.3333, 0.0664], ["N", 0.3333, 0.6667, 0.0664], ["N", 0.3333, 0.1667, 0.0664], ["N", 0.5, 0.5, 0.0664], ["N", 0.6667, 0.8333, 0.0664], ["N", 0.5, 0.0, 0.0664], ["N", 0.6667, 0.3333, 0.0664], ["N", 0.8333, 0.6667, 0.0664], ["N", 0.8333, 0.1667, 0.0664], ["Ga", 0.0, 0.5, 0.1065], ["Ga", 0.1667, 0.8333, 0.1065], ["Ga", 0.0, 0.0, 0.1065], ["Ga", 0.1667, 0.3333, 0.1065], ["Ga", 0.3333, 0.6667, 0.1065], ["Ga", 0.3333, 0.1667, 0.1065], ["Ga", 0.5, 0.5, 0.1065], ["Ga", 0.6667, 0.8333, 0.1065], ["Ga", 0.5, 0.0, 0.1065], ["Ga", 0.6667, 0.3333, 0.1065], ["Ga", 0.8333, 0.6667, 0.1065], ["Ga", 0.8333, 0.1667, 0.1065], ["N", 0.1667, 0.6667, 0.1196], ["N", 0.3333, 1.0, 0.1196], ["N", 0.1667, 0.1667, 0.1196], ["N", 0.3333, 0.5, 0.1196], ["N", 0.5, 0.8333, 0.1196], ["N", 0.5, 0.3333, 0.1196], ["N", 0.6667, 0.6667, 0.1196], ["N", 0.8333, 1.0, 0.1196], ["N", 0.6667, 0.1667, 0.1196], ["N", 0.8333, 0.5, 0.1196], ["N", 0.0, 0.8333, 0.1196], ["N", 1.0, 0.3333, 0.1196], ["Ga", 0.1667, 0.6667, 0.1598], ["Ga", 0.3333, 1.0, 0.1598], ["Ga", 0.1667, 0.1667, 0.1598], ["Ga", 0.3333, 0.5, 0.1598], ["Ga", 0.5, 0.8333, 0.1598], ["Ga", 0.5, 0.3333, 0.1598], ["Ga", 0.6667, 0.6667, 0.1598], ["Ga", 0.8333, 1.0, 0.1598], ["Ga", 0.6667, 0.1667, 0.1598], ["Ga", 0.8333, 0.5, 0.1598], ["Ga", 0.0, 0.8333, 0.1598], ["Ga", 1.0, 0.3333, 0.1598], ["N", 0.0, 0.5, 0.1729], ["N", 0.1667, 0.8333, 0.1729], ["N", 0.0, 0.0, 0.1729], ["N", 0.1667, 0.3333, 0.1729], ["N", 0.3333, 0.6667, 0.1729], ["N", 0.3333, 0.1667, 0.1729], ["N", 0.5, 0.5, 0.1729], ["N", 0.6667, 0.8333, 0.1729], ["N", 0.5, 0.0, 0.1729], ["N", 0.6667, 0.3333, 0.1729], ["N", 0.8333, 0.6667, 0.1729], ["N", 0.8333, 0.1667, 0.1729], ["Ga", 0.0, 0.5, 0.213], ["Ga", 0.1667, 0.8333, 0.213], ["Ga", 0.0, 0.0, 0.213], ["Ga", 0.1667, 0.3333, 0.213], ["Ga", 0.3333, 0.6667, 0.213], ["Ga", 0.3333, 0.1667, 0.213], ["Ga", 0.5, 0.5, 0.213], ["Ga", 0.6667, 0.8333, 0.213], ["Ga", 0.5, 0.0, 0.213], ["Ga", 0.6667, 0.3333, 0.213], ["Ga", 0.8333, 0.6667, 0.213], ["Ga", 0.8333, 0.1667, 0.213], ["N", 0.1667, 0.6667, 0.2262], ["N", 0.3333, 1.0, 0.2262], ["N", 0.1667, 0.1667, 0.2262], ["N", 0.3333, 0.5, 0.2262], ["N", 0.5, 0.8333, 0.2262], ["N", 0.5, 0.3333, 0.2262], ["N", 0.6667, 0.6667, 0.2262], ["N", 0.8333, 1.0, 0.2262], ["N", 0.6667, 0.1667, 0.2262], ["N", 0.8333, 0.5, 0.2262], ["N", 0.0, 0.8333, 0.2262], ["N", 1.0, 0.3333, 0.2262], ["H", 0.3333, 1.0, 0.2471], ["H", 0.1667, 0.1667, 0.2471], ["H", 0.3333, 0.5, 0.2471], ["H", 0.5, 0.8333, 0.2471], ["H", 0.6667, 0.6667, 0.2471], ["H", 0.6667, 0.1667, 0.2471], ["H", 0.8333, 0.5, 0.2471], ["H", 0.0, 0.8333, 0.2471], ["H", 1.0, 0.3333, 0.2471], ["O", 0.1309, 0.8205, 0.6169], ["La", 0.5539, 0.5543, 0.7752], ["La", 0.2261, 0.322, 0.9416], ["O", 0.5586, 0.9918, 0.9643], ["La", 0.2432, 0.8126, 0.8728], ["O", 0.7093, 0.8416, 0.6155], ["O", 0.1588, 0.5684, 0.7157], ["O", 0.8557, 0.9304, 0.8498], ["O", 0.8695, 0.6246, 0.8402], ["La", 0.5946, 0.4271, 0.9227], ["N", 0.782, 0.6687, 0.7553], ["O", 0.4981, 0.4856, 0.959], ["N", 0.0753, 0.3972, 0.6061], ["O", 0.1463, 0.2042, 0.8567], ["La", 0.7734, 0.0527, 0.8199], ["La", 0.3906, 0.0397, 0.946], ["O", 0.1316, 0.2913, 0.7251], ["La", 0.4828, 0.7151, 0.6376], ["O", 0.5046, 0.4793, 0.73], ["O", 0.4515, 0.3284, 0.8541], ["O", 0.8769, 0.8397, 0.6873], ["La", 0.88, 0.9054, 0.7607], ["O", 0.6534, 0.4168, 0.7923], ["La", 0.3403, 0.4921, 0.7009], ["Y", 0.7071, 0.6137, 0.7075], ["O", 0.7534, 0.3516, 0.9006], ["O", 0.9903, 0.4867, 0.9621], ["O", 0.0253, 0.3492, 0.9067], ["O", 0.577, 0.669, 0.6798], ["La", 0.5975, 0.0983, 0.8823], ["O", 0.0473, 0.8402, 0.7918], ["La", 0.4308, 0.7444, 0.8186], ["O", 0.327, 0.7871, 0.6617], ["O", 0.3022, 0.1805, 0.9633], ["O", 0.6569, 0.4358, 0.681], ["Y", 0.1658, 0.6539, 0.9397], ["La", 0.6951, 0.926, 0.6925], ["O", 0.9121, 0.1272, 0.676], ["O", 0.3294, 0.0357, 0.8514], ["O", 0.7651, 0.0011, 0.7346], ["O", 0.8782, 0.8321, 0.9703], ["La", 0.09, 0.994, 0.8301], ["La", 0.4899, 0.2104, 0.8214], ["N", 0.2963, 0.1399, 0.7948], ["La", 0.5425, 0.8165, 0.9348], ["O", 0.8271, 0.2151, 0.8562], ["La", 0.3497, 0.9848, 0.6374], ["La", 0.3314, 0.4446, 0.8574], ["O", 0.6485, 0.3086, 0.9597], ["O", 0.9538, 0.4792, 0.7806], ["O", 0.3152, 0.6939, 0.6095], ["Y", 0.7471, 0.321, 0.7676], ["La", 0.908, 0.8443, 0.637], ["O", 0.9809, 0.0843, 0.7963], ["La", 0.9505, 0.3272, 0.703], ["La", 0.183, 0.247, 0.772], ["N", 0.3459, 0.6505, 0.9582], ["La", 0.2919, 0.821, 0.7049], ["N", 0.3881, 0.8672, 0.9117], ["La", 0.5317, 0.2078, 0.7015], ["La", 0.2222, 0.3021, 0.6328], ["O", 0.1604, 0.8315, 0.9598], ["La", 0.8306, 0.268, 0.9405], ["Y", 0.2485, 0.9658, 0.7678], ["O", 0.0524, 0.6629, 0.9031], ["O", 0.7283, 0.0463, 0.9109], ["Y", 0.7473, 0.706, 0.8592], ["O", 0.0949, 0.9204, 0.8808], ["O", 0.4627, 0.5027, 0.6139], ["O", 0.4624, 0.1791, 0.9086], ["O", 0.6548, 0.1245, 0.7875], ["O", 0.0269, 0.0524, 0.615], ["La", 0.1164, 0.5797, 0.6382], ["O", 0.3596, 0.3813, 0.9039], ["O", 0.6339, 0.8326, 0.7865], ["Y", 0.2838, 0.154, 0.8843], ["O", 0.2795, 0.0098, 0.6825], ["O", 0.3639, 0.1991, 0.6163], ["O", 0.5435, 0.6344, 0.8402], ["O", 0.2872, 0.2798, 0.6762], ["Y", 0.8844, 0.622, 0.7953], ["La", 0.1051, 0.0855, 0.6977], ["N", 0.3099, 0.4939, 0.7857], ["O", 0.1077, 0.1098, 0.9175], ["O", 0.5492, 0.9542, 0.8428], ["O", 0.9475, 0.1835, 0.9686], ["O", 0.2436, 0.6191, 0.8503], ["O", 0.6118, 0.0941, 0.6728], ["O", 0.8071, 0.6321, 0.6149], ["O", 0.5447, 0.0048, 0.6142], ["O", 0.2666, 0.5054, 0.6563], ["O", 0.3326, 0.8107, 0.7775], ["La", 0.9488, 0.1219, 0.8866], ["O", 0.1208, 0.0273, 0.7424], ["La", 0.9822, 0.8331, 0.9222], ["La", 0.1827, 0.5768, 0.764], ["La", 0.9389, 0.4571, 0.8736], ["O", 0.9193, 0.3901, 0.6607], ["O", 0.478, 0.8033, 0.7196], ["O", 0.6994, 0.3162, 0.6126], ["Y", 0.5577, 0.94, 0.7566], ["La", 0.7806, 0.1861, 0.6372], ["La", 0.615, 0.4368, 0.6355], ["O", 0.7434, 0.2905, 0.7247], ["O", 0.7533, 0.6816, 0.9039], ["O", 0.4278, 0.0306, 0.7366]]}, "structure_after_r2scan": {"lattice_angstrom": [[9.567, 5.524, 0.0], [-9.567, 5.524, 0.0], [0.0, 0.0, 48.765]], "sites_fractional": [["Ga", 0.006, 0.4837, 0.5756], ["Ga", 0.1587, 0.8265, 0.579], ["Ga", 0.0106, 0.0126, 0.5779], ["Ga", 0.1527, 0.3442, 0.5743], ["Ga", 0.3316, 0.6698, 0.5737], ["Ga", 0.3412, 0.1735, 0.5781], ["Ga", 0.4937, 0.5013, 0.576], ["Ga", 0.675, 0.8336, 0.5778], ["Ga", 0.5065, 0.9957, 0.5772], ["Ga", 0.6745, 0.3325, 0.574], ["Ga", 0.8307, 0.6587, 0.5769], ["Ga", 0.8334, 0.1652, 0.5664], ["N", 0.1609, 0.6649, 0.5621], ["N", 0.3333, 0.998, 0.5655], ["N", 0.1743, 0.179, 0.564], ["N", 0.3299, 0.5012, 0.5615], ["N", 0.508, 0.8328, 0.5625], ["N", 0.5065, 0.338, 0.5631], ["N", 0.6663, 0.664, 0.5631], ["N", 0.8383, 0.9994, 0.5627], ["N", 0.6641, 0.1623, 0.5607], ["N", 0.8429, 0.5, 0.5627], ["N", 0.9969, 0.8359, 0.5646], ["N", 0.9922, 0.3269, 0.5559], ["Ga", 0.1652, 0.667, 0.5225], ["Ga", 0.3327, 0.9992, 0.524], ["Ga", 0.1681, 0.1687, 0.5233], ["Ga", 0.3333, 0.5003, 0.522], ["Ga", 0.5017, 0.8336, 0.5227], ["Ga", 0.5001, 0.3341, 0.5228], ["Ga", 0.6665, 0.6662, 0.523], ["Ga", 0.834, 0.9971, 0.5218], ["Ga", 0.6642, 0.1659, 0.5209], ["Ga", 0.8358, 0.5009, 0.5227], ["Ga", 0.9998, 0.8334, 0.5237], ["Ga", 0.0009, 0.3346, 0.5182], ["N", 0.0, 0.5, 0.509], ["N", 0.1667, 0.8333, 0.509], ["N", 0.0, 0.0, 0.509], ["N", 0.1667, 0.3333, 0.509], ["N", 0.3333, 0.6667, 0.509], ["N", 0.3333, 0.1667, 0.509], ["N", 0.5, 0.5, 0.509], ["N", 0.6667, 0.8333, 0.509], ["N", 0.5, 0.0, 0.509], ["N", 0.6667, 0.3333, 0.509], ["N", 0.8333, 0.6667, 0.509], ["N", 0.8333, 0.1667, 0.509], ["Ga", 0.0, 0.5, 0.4688], ["Ga", 0.1667, 0.8333, 0.4688], ["Ga", 0.0, 0.0, 0.4688], ["Ga", 0.1667, 0.3333, 0.4688], ["Ga", 0.3333, 0.6667, 0.4688], ["Ga", 0.3333, 0.1667, 0.4688], ["Ga", 0.5, 0.5, 0.4688], ["Ga", 0.6667, 0.8333, 0.4688], ["Ga", 0.5, 0.0, 0.4688], ["Ga", 0.6667, 0.3333, 0.4688], ["Ga", 0.8333, 0.6667, 0.4688], ["Ga", 0.8333, 0.1667, 0.4688], ["N", 0.1667, 0.6667, 0.4557], ["N", 0.3333, 1.0, 0.4557], ["N", 0.1667, 0.1667, 0.4557], ["N", 0.3333, 0.5, 0.4557], ["N", 0.5, 0.8333, 0.4557], ["N", 0.5, 0.3333, 0.4557], ["N", 0.6667, 0.6667, 0.4557], ["N", 0.8333, 1.0, 0.4557], ["N", 0.6667, 0.1667, 0.4557], ["N", 0.8333, 0.5, 0.4557], ["N", 0.0, 0.8333, 0.4557], ["N", 1.0, 0.3333, 0.4557], ["Ga", 0.1667, 0.6667, 0.4156], ["Ga", 0.3333, 1.0, 0.4156], ["Ga", 0.1667, 0.1667, 0.4156], ["Ga", 0.3333, 0.5, 0.4156], ["Ga", 0.5, 0.8333, 0.4156], ["Ga", 0.5, 0.3333, 0.4156], ["Ga", 0.6667, 0.6667, 0.4156], ["Ga", 0.8333, 1.0, 0.4156], ["Ga", 0.6667, 0.1667, 0.4156], ["Ga", 0.8333, 0.5, 0.4156], ["Ga", 0.0, 0.8333, 0.4156], ["Ga", 1.0, 0.3333, 0.4156], ["N", 0.0, 0.5, 0.4025], ["N", 0.1667, 0.8333, 0.4025], ["N", 0.0, 0.0, 0.4025], ["N", 0.1667, 0.3333, 0.4025], ["N", 0.3333, 0.6667, 0.4025], ["N", 0.3333, 0.1667, 0.4025], ["N", 0.5, 0.5, 0.4025], ["N", 0.6667, 0.8333, 0.4025], ["N", 0.5, 0.0, 0.4025], ["N", 0.6667, 0.3333, 0.4025], ["N", 0.8333, 0.6667, 0.4025], ["N", 0.8333, 0.1667, 0.4025], ["Ga", 0.0, 0.5, 0.3623], ["Ga", 0.1667, 0.8333, 0.3623], ["Ga", 0.0, 0.0, 0.3623], ["Ga", 0.1667, 0.3333, 0.3623], ["Ga", 0.3333, 0.6667, 0.3623], ["Ga", 0.3333, 0.1667, 0.3623], ["Ga", 0.5, 0.5, 0.3623], ["Ga", 0.6667, 0.8333, 0.3623], ["Ga", 0.5, 0.0, 0.3623], ["Ga", 0.6667, 0.3333, 0.3623], ["Ga", 0.8333, 0.6667, 0.3623], ["Ga", 0.8333, 0.1667, 0.3623], ["N", 0.1667, 0.6667, 0.3492], ["N", 0.3333, 1.0, 0.3492], ["N", 0.1667, 0.1667, 0.3492], ["N", 0.3333, 0.5, 0.3492], ["N", 0.5, 0.8333, 0.3492], ["N", 0.5, 0.3333, 0.3492], ["N", 0.6667, 0.6667, 0.3492], ["N", 0.8333, 1.0, 0.3492], ["N", 0.6667, 0.1667, 0.3492], ["N", 0.8333, 0.5, 0.3492], ["N", 0.0, 0.8333, 0.3492], ["N", 1.0, 0.3333, 0.3492], ["H", 0.3333, 1.0, 0.3283], ["H", 0.1667, 0.1667, 0.3283], ["H", 0.3333, 0.5, 0.3283], ["H", 0.5, 0.8333, 0.3283], ["H", 0.6667, 0.6667, 0.3283], ["H", 0.6667, 0.1667, 0.3283], ["H", 0.8333, 0.5, 0.3283], ["H", 0.0, 0.8333, 0.3283], ["H", 1.0, 0.3333, 0.3283], ["Ga", 0.9969, 0.5062, 0.0007], ["Ga", 0.1695, 0.8339, 0.9987], ["Ga", 0.9862, 0.9821, 0.9985], ["Ga", 0.1388, 0.3166, 0.003], ["Ga", 0.3306, 0.6574, 0.9954], ["Ga", 0.3267, 0.1721, 0.0003], ["Ga", 0.4942, 0.4932, 0.9967], ["Ga", 0.6655, 0.8306, 0.0058], ["Ga", 0.5152, 0.0, 0.0007], ["Ga", 0.6634, 0.3353, 0.9974], ["Ga", 0.8387, 0.6882, 0.9993], ["Ga", 0.8518, 0.1736, 0.0025], ["N", 0.1707, 0.6691, 0.0122], ["N", 0.3417, 0.0043, 0.0106], ["N", 0.1518, 0.1549, 0.0134], ["N", 0.3225, 0.4862, 0.0111], ["N", 0.4962, 0.8256, 0.0136], ["N", 0.4986, 0.3327, 0.0129], ["N", 0.6607, 0.6615, 0.0128], ["N", 0.8316, 0.998, 0.0141], ["N", 0.6784, 0.1731, 0.0123], ["N", 0.8281, 0.5095, 0.0111], ["N", 0.01, 0.835, 0.015], ["N", 0.9959, 0.3457, 0.0173], ["Ga", 0.1677, 0.6672, 0.0522], ["Ga", 0.3338, 0.0002, 0.052], ["Ga", 0.1648, 0.1645, 0.0533], ["Ga", 0.3324, 0.4987, 0.0518], ["Ga", 0.4974, 0.8315, 0.0536], ["Ga", 0.5004, 0.3338, 0.0526], ["Ga", 0.6656, 0.6636, 0.0534], ["Ga", 0.8346, 0.0007, 0.0543], ["Ga", 0.6687, 0.1689, 0.0527], ["Ga", 0.8324, 0.5013, 0.052], ["Ga", 0.0019, 0.8335, 0.0538], ["Ga", 0.0001, 0.3358, 0.0555], ["N", 0.0, 0.5, 0.0664], ["N", 0.1667, 0.8333, 0.0664], ["N", 0.0, 0.0, 0.0664], ["N", 0.1667, 0.3333, 0.0664], ["N", 0.3333, 0.6667, 0.0664], ["N", 0.3333, 0.1667, 0.0664], ["N", 0.5, 0.5, 0.0664], ["N", 0.6667, 0.8333, 0.0664], ["N", 0.5, 0.0, 0.0664], ["N", 0.6667, 0.3333, 0.0664], ["N", 0.8333, 0.6667, 0.0664], ["N", 0.8333, 0.1667, 0.0664], ["Ga", 0.0, 0.5, 0.1065], ["Ga", 0.1667, 0.8333, 0.1065], ["Ga", 0.0, 0.0, 0.1065], ["Ga", 0.1667, 0.3333, 0.1065], ["Ga", 0.3333, 0.6667, 0.1065], ["Ga", 0.3333, 0.1667, 0.1065], ["Ga", 0.5, 0.5, 0.1065], ["Ga", 0.6667, 0.8333, 0.1065], ["Ga", 0.5, 0.0, 0.1065], ["Ga", 0.6667, 0.3333, 0.1065], ["Ga", 0.8333, 0.6667, 0.1065], ["Ga", 0.8333, 0.1667, 0.1065], ["N", 0.1667, 0.6667, 0.1196], ["N", 0.3333, 1.0, 0.1196], ["N", 0.1667, 0.1667, 0.1196], ["N", 0.3333, 0.5, 0.1196], ["N", 0.5, 0.8333, 0.1196], ["N", 0.5, 0.3333, 0.1196], ["N", 0.6667, 0.6667, 0.1196], ["N", 0.8333, 1.0, 0.1196], ["N", 0.6667, 0.1667, 0.1196], ["N", 0.8333, 0.5, 0.1196], ["N", 0.0, 0.8333, 0.1196], ["N", 1.0, 0.3333, 0.1196], ["Ga", 0.1667, 0.6667, 0.1598], ["Ga", 0.3333, 1.0, 0.1598], ["Ga", 0.1667, 0.1667, 0.1598], ["Ga", 0.3333, 0.5, 0.1598], ["Ga", 0.5, 0.8333, 0.1598], ["Ga", 0.5, 0.3333, 0.1598], ["Ga", 0.6667, 0.6667, 0.1598], ["Ga", 0.8333, 1.0, 0.1598], ["Ga", 0.6667, 0.1667, 0.1598], ["Ga", 0.8333, 0.5, 0.1598], ["Ga", 0.0, 0.8333, 0.1598], ["Ga", 1.0, 0.3333, 0.1598], ["N", 0.0, 0.5, 0.1729], ["N", 0.1667, 0.8333, 0.1729], ["N", 0.0, 0.0, 0.1729], ["N", 0.1667, 0.3333, 0.1729], ["N", 0.3333, 0.6667, 0.1729], ["N", 0.3333, 0.1667, 0.1729], ["N", 0.5, 0.5, 0.1729], ["N", 0.6667, 0.8333, 0.1729], ["N", 0.5, 0.0, 0.1729], ["N", 0.6667, 0.3333, 0.1729], ["N", 0.8333, 0.6667, 0.1729], ["N", 0.8333, 0.1667, 0.1729], ["Ga", 0.0, 0.5, 0.213], ["Ga", 0.1667, 0.8333, 0.213], ["Ga", 0.0, 0.0, 0.213], ["Ga", 0.1667, 0.3333, 0.213], ["Ga", 0.3333, 0.6667, 0.213], ["Ga", 0.3333, 0.1667, 0.213], ["Ga", 0.5, 0.5, 0.213], ["Ga", 0.6667, 0.8333, 0.213], ["Ga", 0.5, 0.0, 0.213], ["Ga", 0.6667, 0.3333, 0.213], ["Ga", 0.8333, 0.6667, 0.213], ["Ga", 0.8333, 0.1667, 0.213], ["N", 0.1667, 0.6667, 0.2262], ["N", 0.3333, 1.0, 0.2262], ["N", 0.1667, 0.1667, 0.2262], ["N", 0.3333, 0.5, 0.2262], ["N", 0.5, 0.8333, 0.2262], ["N", 0.5, 0.3333, 0.2262], ["N", 0.6667, 0.6667, 0.2262], ["N", 0.8333, 1.0, 0.2262], ["N", 0.6667, 0.1667, 0.2262], ["N", 0.8333, 0.5, 0.2262], ["N", 0.0, 0.8333, 0.2262], ["N", 1.0, 0.3333, 0.2262], ["H", 0.3333, 1.0, 0.2471], ["H", 0.1667, 0.1667, 0.2471], ["H", 0.3333, 0.5, 0.2471], ["H", 0.5, 0.8333, 0.2471], ["H", 0.6667, 0.6667, 0.2471], ["H", 0.6667, 0.1667, 0.2471], ["H", 0.8333, 0.5, 0.2471], ["H", 0.0, 0.8333, 0.2471], ["H", 1.0, 0.3333, 0.2471], ["O", 0.1314, 0.814, 0.6171], ["La", 0.5397, 0.5451, 0.7743], ["La", 0.2321, 0.3372, 0.941], ["O", 0.5561, 0.9938, 0.964], ["La", 0.2352, 0.8231, 0.8722], ["O", 0.7104, 0.8384, 0.6155], ["O", 0.146, 0.5716, 0.7158], ["O", 0.8516, 0.9466, 0.8499], ["O", 0.8712, 0.6382, 0.8414], ["La", 0.595, 0.436, 0.9224], ["N", 0.7684, 0.6748, 0.7559], ["O", 0.501, 0.4892, 0.9594], ["N", 0.0736, 0.3974, 0.6061], ["O", 0.1466, 0.2199, 0.8566], ["La", 0.7729, 0.0758, 0.8191], ["La", 0.3886, 0.0446, 0.9455], ["O", 0.1165, 0.288, 0.7225], ["La", 0.4843, 0.7109, 0.6384], ["O", 0.4944, 0.4564, 0.7292], ["O", 0.4525, 0.3349, 0.8543], ["O", 0.8606, 0.8451, 0.6886], ["La", 0.8678, 0.9128, 0.7621], ["O", 0.6502, 0.4286, 0.7942], ["La", 0.3287, 0.4918, 0.7024], ["Y", 0.7025, 0.6204, 0.7083], ["O", 0.7567, 0.3646, 0.9025], ["O", 0.9889, 0.4938, 0.9633], ["O", 0.0296, 0.3711, 0.9086], ["O", 0.563, 0.6703, 0.6832], ["La", 0.5982, 0.1115, 0.8826], ["O", 0.0384, 0.8496, 0.7918], ["La", 0.435, 0.7639, 0.8194], ["O", 0.3509, 0.8013, 0.6634], ["O", 0.3009, 0.1834, 0.9636], ["O", 0.6582, 0.4549, 0.6806], ["Y", 0.1586, 0.6516, 0.939], ["La", 0.6798, 0.9184, 0.6945], ["O", 0.8776, 0.128, 0.676], ["O", 0.3144, 0.0421, 0.8506], ["O", 0.7543, 0.0068, 0.7352], ["O", 0.8738, 0.8354, 0.9711], ["La", 0.0852, 0.0096, 0.8293], ["La", 0.484, 0.2116, 0.8209], ["N", 0.2935, 0.1578, 0.7932], ["La", 0.5376, 0.8219, 0.9324], ["O", 0.83, 0.2336, 0.8572], ["La", 0.3565, 0.9948, 0.6388], ["La", 0.333, 0.4586, 0.8571], ["O", 0.6514, 0.3141, 0.9599], ["O", 0.9462, 0.4931, 0.7793], ["O", 0.3188, 0.6918, 0.6099], ["Y", 0.7374, 0.3383, 0.7663], ["La", 0.9081, 0.841, 0.6376], ["O", 0.9764, 0.1008, 0.796], ["La", 0.9352, 0.3358, 0.7033], ["La", 0.1728, 0.2577, 0.7703], ["N", 0.3432, 0.6553, 0.9574], ["La", 0.2817, 0.8255, 0.7048], ["N", 0.3941, 0.8838, 0.9096], ["La", 0.5004, 0.2331, 0.7024], ["La", 0.2278, 0.3036, 0.6338], ["O", 0.1585, 0.8325, 0.9599], ["La", 0.8357, 0.2813, 0.9403], ["Y", 0.24, 0.9776, 0.7676], ["O", 0.0499, 0.6761, 0.9033], ["O", 0.7335, 0.0641, 0.9118], ["Y", 0.7496, 0.723, 0.8598], ["O", 0.0847, 0.933, 0.8809], ["O", 0.4639, 0.4996, 0.6141], ["O", 0.4597, 0.1901, 0.9087], ["O", 0.649, 0.1457, 0.7872], ["O", 0.0302, 0.0481, 0.6156], ["La", 0.1187, 0.5832, 0.6384], ["O", 0.3655, 0.4001, 0.9031], ["O", 0.6348, 0.8635, 0.7886], ["Y", 0.2832, 0.1678, 0.8838], ["O", 0.2406, 0.9923, 0.6813], ["O", 0.3649, 0.2001, 0.6158], ["O", 0.5442, 0.6513, 0.8415], ["O", 0.2957, 0.2808, 0.6774], ["Y", 0.8765, 0.6307, 0.7963], ["La", 0.0888, 0.0832, 0.6976], ["N", 0.303, 0.506, 0.7827], ["O", 0.1104, 0.1276, 0.9171], ["O", 0.5472, 0.9781, 0.8421], ["O", 0.9935, 0.2191, 0.9727], ["O", 0.2426, 0.6305, 0.8515], ["O", 0.5712, 0.1496, 0.6652], ["O", 0.8065, 0.6319, 0.6148], ["O", 0.5488, 0.0047, 0.6137], ["O", 0.2638, 0.5039, 0.6569], ["O", 0.3331, 0.8326, 0.7799], ["La", 0.9499, 0.1354, 0.886], ["O", 0.1079, 0.0314, 0.742], ["La", 0.9798, 0.8435, 0.9221], ["La", 0.1827, 0.6004, 0.7643], ["La", 0.9382, 0.471, 0.8734], ["O", 0.9188, 0.4032, 0.6605], ["O", 0.464, 0.8067, 0.7228], ["O", 0.7076, 0.3228, 0.6104], ["Y", 0.5499, 0.9581, 0.7573], ["La", 0.7691, 0.1904, 0.6383], ["La", 0.6151, 0.4259, 0.6358], ["O", 0.7226, 0.2979, 0.7238], ["O", 0.7509, 0.6975, 0.9043], ["O", 0.4119, 0.0374, 0.7354]]}, "definitions": "The barrier for holes is the channel's valence edge less the insulator's, and that for electrons is the insulator's conduction edge less the channel's. By our own rule, the glass's valence edge passes over one filled level for every 20 anions, which in oxides usually puts it 0.2 to 0.7 eV under the highest, and with nitrogen can put it further. Its conduction edge passes over up to as many empty levels that are spread over fewer than ten atoms.", "run_times": ["r²SCAN and HSE06 on the channel's crystal (4 atoms): 11 s on 16 vCPUs (Intel Xeon).", "melt, quench and vibrations of the glass with PET-MAD, 6 runs (97 atoms): 1,640 to 1,784 s each on 4 vCPUs (AMD EPYC).", "r²SCAN relaxation of the glass in the DFT code, 6 runs (97 atoms): 188 to 955 s each on 16 vCPUs (AMD EPYC, Intel Xeon).", "levels of the glass in the DFT code, once with HSE06 and twice with dielectric-dependent PBE0, 6 runs (97 atoms): 416 to 800 s each on 16 vCPUs (AMD EPYC, Intel Xeon).", "melt and quench of the insulator on the channel with PET-MAD, 10 runs (274 atoms): 851 to 2,939 s each on 16 vCPUs (AMD EPYC, Intel Xeon).", "r²SCAN relaxation of the stack in the DFT code, 10 runs (364 atoms): 649 to 2,013 s each on 16 vCPUs (AMD EPYC, Intel Xeon)."]}